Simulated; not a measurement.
{"formula": "ScTi3Co2", "space_group": "Pmc2_1", "property": "altermagnetism and spin splitting", "method": {"name": "r²SCAN", "program": "The DFT code and BoltzTraP2 26.3.1", "known_error": "Its classing of a given order agreed with a second analysis for all 137 antiferromagnets in our tests, and r²SCAN overstated the largest splitting by 40% in the one metal that we set against photoemission (Yang et al., arXiv:2405.12575)."}, "notes": ["The remaining notes are on the crystal's structure and ground state.", "r²SCAN puts the magnetic metals Cr, Fe and Co too low in energy beside many of their compounds, so one that has been made can seem unstable, most of all where that element is among its competing phases.", "r²SCAN can give a metal moments that are too large, or that the real one lacks, and can choose the wrong order."], "caution": "Some of these results are doubtful; see the notes after them.", "structure": {"cell": {"a": 3.052, "b": 8.147, "c": 7.587}, "sites": [["Sc", "2a", 0, 0.0903, 0], ["Ti", "2a", 0, 0.295, 0.3663], ["Ti", "2b", 0.5, 0.202, 0.6651], ["Ti", "2b", 0.5, 0.4491, 0.0414], ["Co", "2a", 0, 0.4117, 0.7597], ["Co", "2b", 0.5, 0.0815, 0.2833]], "relaxed_in": "r²SCAN", "starting_structure": "a calculated one from the Alexandria database"}, "values": {"is_altermagnet": true, "largest_spin_moment_within_a_sphere_μB": 0.79, "wave_type": "d", "mean_splitting_in_the_top_1_eV_of_filled_states_eV": 0.024, "mean_splitting_in_the_bottom_1_eV_of_empty_states_eV": 0.019, "largest_splitting_in_those_filled_states_eV": 0.198, "largest_spin_polarisation_of_a_current_percent": 6, "is_clearly_below_other_sorts_of_order": false, "best_other_order_less_best_altermagnet_meV_per_magnetic_atom": 1.2}, "ground_state": {"method": "r²SCAN", "program": "dft", "energy_above_hull_meV_per_atom": 140, "magnetic_order": "antiferromagnetic", "kind_of_order_is_decided_in_this_method": false}, "notes_on_the_results": {"notes": ["Those differ slightly, which adds to the error of any difference between the runs, and can by itself fail a check.", "In the calculated order, spins are parallel out to 3.05 Å, and opposed in all of the Co2–Co2 pairs at 4.02 Å and in all of the Co1–Co1 pairs at 4.06 Å. An element's sites are numbered as they come in the structure. The real crystal's pattern can be another.", "It is an altermagnet, of d-wave type. No translation or inversion takes one spin's atoms to the other's, but a twofold screw rotation does. So the two spins' bands are split, with a sign that changes across two surfaces through Γ. Of the orders that were searched, the best that isn't an altermagnet lies within 4 meV per Co of it, which is too close to rank. That compares the best order of each sort on the structure and k-points of the search's rougher runs, and so leaves out what each gains by relaxing. An order that alternates from cell to cell is no altermagnet. For each of the 7 distinct ways to double the cell, the one that is most like this order was also run, with no atom moved from this order's own relaxed structure. The lowest of those, which alternates across the (001) planes, lies within 4 meV per Co of it, which is too close to rank. Of the others, 1 couldn't be compared, since it turned into an altermagnet as the electrons converged. One more start in a doubled cell had only some of the spins alternate. Its cell and atoms were relaxed, after which its last run ends ferrimagnetic, and lies within 4 meV per Co of the altermagnet, which is too close to rank. The energy that is given for the best other order counts the lowest of the doubled cells too.", "The splittings leave out spin–orbit coupling, and are between each band and the same band of the other spin at its k-point. A mean splitting is over a mesh of 1,009 k-points that is skewed to keep off the planes where symmetry allows no splitting. The largest splitting found in the top 1 eV of the filled states is 0.20 eV, between −0.59 and −0.39 eV from the Fermi level, at a point near k = (0.01, 0.2, 0.35). Bands are paired in order of energy, which understates a splitting where they cross. By BoltzTraP2, at 300 K and with one relaxation time for both spins, a current is polarised by up to 6%, one way roughly along [0 1 1] and the other way roughly along [0 1 −1]. Here k is in the reciprocal axes of the conventional cell."]}, "run_times": {"this_property": ["r²SCAN single point with band energies, 2 runs (12 atoms, 480 k-points, bands at 252 k-points, spin-polarised): 60 s to 1.9 min each on 16 vCPUs.", "BoltzTraP2, band interpolation and Boltzmann transport for one spin (12 atoms, 11 bands, 304 irreducible k-points): 3 s on 16 vCPUs (Intel Xeon).", "r²SCAN single point, 5 runs (spin-polarised): from 34 s (12 atoms, 288 k-points) to 2.4 min (24 atoms, 144 k-points) on 16 vCPUs, summing to 7.4 min.", "r²SCAN single point (24 atoms, 144 k-points, spin-polarised): 11 min on 16 vCPUs (AMD EPYC).", "r²SCAN single point, 3 runs (24 atoms, 144 k-points, spin-polarised): 14 to 15 min each on 32 vCPUs, summing to 42 min.", "r²SCAN single point (24 atoms, 144 k-points, spin-polarised): 78 min on 4 vCPUs (Intel Xeon).", "r²SCAN single point, with its SCF unconverged, 3 runs (24 atoms, 144 k-points, spin-polarised): 11 to 30 min each on 16 vCPUs, summing to 56 min.", "r²SCAN relaxation (24 atoms, 112 k-points, spin-polarised, 6 steps): 3.8 min on 16 vCPUs (Intel Xeon).", "Together these used 49 vCPU-hours."]}}